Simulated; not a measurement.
{"formula": "K2Si4O9", "space_group": "P6_3/m", "property": "relaxed structure and ground state", "method": {"name": "optB88-vdW", "program": "VASP 6.6.1", "in_general": "The crystal is relaxed with density functional theory in VASP, a plane-wave PAW code, using optB88-vdW, a nonlocal van der Waals functional, with spin. DFT starts from a learned potential's guess (PET-MAD or PET-OMat) where that lies near the starting structure, and from the starting structure too where the guess goes far. A few collinear magnetic orders are tried wherever a moment survives, and the relaxation keeps the starting symmetry unless such an order lowers it. All this is at 0 K, for perfectly ordered crystals, without zero-point energy, spin–orbit coupling or a Hubbard U. VASP gives the energies, forces and stresses, and our own optimiser moves the atoms and the cell, with the stress corrected for the finite cutoff."}, "values": {"volume_Å3_per_atom": 12.19, "density_g_per_cm3": 3.04, "formation_energy_eV_per_atom": -2.821, "band_gap_eV": 4.82, "least_direct_gap_eV": 5.11, "magnetic_order": "none"}, "structure": {"cell": {"a": 6.633, "c": 9.597}, "sites": [["K", "4f", "1/3", "2/3", 0.057], ["Si", "2b", 0, 0, 0], ["Si", "6h", 0.3646, 0.1291, 0.25], ["O", "6h", 0.488, 0.4169, 0.25], ["O", "12i", 0.0177, 0.7861, 0.6057]], "relaxed_in": "optB88-vdW", "starting_structure": "a measured one from the Crystallography Open Database", "before_relaxation": {"space_group": "P6_3/m", "cell": {"a": 6.612, "c": 9.51}, "sites": [["K", "4f", "1/3", "2/3", 0.0578], ["Si", "2b", 0, 0, 0], ["Si", "6h", 0.3653, 0.1319, 0.25], ["O", "6h", 0.4915, 0.4181, 0.25], ["O", "12i", 0.023, 0.7909, 0.6061]]}}, "measured": ["Measured at an unlisted temperature: a = 6.612 Å and c = 9.510 Å (Swanson and Prewitt, American Mineralogist 68, 581, 1983; COD 9000877). That crystal was made under high pressure. The relaxed volume is 1.6% larger. In the measured cell, the relaxed fractional coordinates put every atom within 0.04 Å of its measured place."], "notes_on_the_results": {"notes": ["Relaxed K₂Si₄O₉: space group P6_3/m, 30 atoms in the primitive cell, 12.19 Å³ per atom, 3.04 g/cm³", "Neighbours: K has 12 O at 2.77 to 3.32 Å. Si1 has 6 O at 1.80 Å [SiO₆ octahedron]. Si2 has 4 O (2 at 1.61, 1 at 1.66 and 1 at 1.67 Å) [SiO₄ tetrahedron, angles 103 to 119°]. O1 has 2 Si at 1.66 and 1.67 Å (134° apart) and 4 K (2 at 2.99 and 2 at 3.32 Å). O2 has 2 Si at 1.61 and 1.80 Å (140° apart) and 2 K at 2.77 and 3.02 Å. The shortest Si–Si distance is 3.07 Å, K–Si 3.44 Å and K–K 3.71 Å.", "Formation energy: −2.821 eV per atom, from bcc K (space group Im-3m), Si (space group Fd-3m) and O₂ molecules.", "Magnetism: no moments survive from a start with parallel spins.", "Band gap (optB88-vdW): 4.82 eV, indirect, from M to Γ. The least direct gap is 5.11 eV, at Γ."]}, "run_times": {"this_calculation": ["The learned potential PET-MAD, first guess at the structure, which DFT may not use (30 atoms): 11 s on 4 vCPUs (AMD EPYC).", "VASP, optB88-vdW single point, 2 runs (30 atoms): 88 s (100 k-points) and 1.7 min (18 k-points, spin-polarised, light settings) on 32 vCPUs (Intel Xeon).", "The learned potential PET-OMat, finite-difference Hessian to precondition DFT's relaxation (30 atoms): 9 s on 4 vCPUs (Intel Xeon).", "VASP, optB88-vdW relaxation (30 atoms, 18 k-points, 3 steps): 2.1 min on 32 vCPUs (Intel Xeon).", "VASP, optB88-vdW single point with band energies (30 atoms, 48 k-points, bands at 84 k-points): 3.6 min on 32 vCPUs (Intel Xeon).", "Together these used 4.8 vCPU-hours."]}}